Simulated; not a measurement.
{"formula": "Mg3NiRh2", "space_group": "Cmmm", "property": "magnetic ground state among collinear orders", "method": {"name": "r²SCAN", "program": "dft", "known_error": "On metals of V to Ni other than oxides and halides in our tests, it told rightly whether a magnet has a net moment or is an antiferromagnet in 82 of 96, made strong magnets' net moments 14% too large on average, and gave moments to 13 of 22 that have no magnetic order. Its competing phases and elements may have used any of our builds. Put on one zero, their energies agreed within 0.13 meV per atom in nine of ten, but about one magnetic run in fifty ended in another state."}, "notes": ["The moments are spins alone, and a site's is that within a sphere whose radius is about 0.4 of its atom's shortest bond.", "Plain r²SCAN's moments in the antiferromagnetic metals that we tested were about right where the measured ones are large, but 1 to 2 μB too high where those are about 2 μB or less. Plain r²SCAN also gives moments, small or large, to many metals that have no magnetic order."], "caution": "Some of these results are doubtful; see the notes after them.", "structure": {"cell": {"a": 4.302, "b": 12.926, "c": 3.115}, "sites": [["Mg", "2a", 0, 0, 0], ["Mg", "4i", 0, 0.3328, 0], ["Ni", "2c", 0.5, 0, 0.5], ["Rh", "4j", 0, 0.1629, 0.5]], "relaxed_in": "r²SCAN", "starting_structure": "a calculated one from the Alexandria database"}, "values": {"magnetic_order": "antiferromagnetic", "kind_of_order_is_decided_in_this_method": false, "net_moment_μB_per_formula_unit": 0.0, "site_moments_μB": {"Ni": [0.33, -0.33]}, "list_of_orders": [{"order": "the ground state's order (spins opposed in none of the Ni–Ni pairs at 4.30 Å and all at 6.80 Å)", "energy_meV_per_magnetic_atom": -1.6}, {"order": "parallel spins", "energy_meV_per_magnetic_atom": 0}, {"order": "spins opposed in all of the Ni–Ni pairs at 4.30 Å and half at 6.80 Å", "energy_meV_per_magnetic_atom": 5.0}, {"order": "no moments", "energy_meV_per_magnetic_atom": 8.4}]}, "ground_state": {"method": "r²SCAN", "program": "dft", "energy_above_hull_meV_per_atom": 15}, "notes_on_the_results": {"notes": ["By their coarse meshes of k-points, the list's energies can be several meV off.", "The magnetic order is undecided, since the lowest states are too close to rank with confidence. The values are for one of them. Spins are parallel out to 6.23 Å, and opposed in all of the Ni–Ni pairs at 6.81 Å and in all at 7.49 Å. The spins form alternating (010) layers, 6.5 Å apart. DFT often gives a metal weak moments that the real one lacks, so this one's may not be real.", "This is the lowest state found from eight collinear starts. The list's distances and energies, per Ni, are from rougher runs with fewer k-points, on the structure relaxed from parallel spins. With the two compared states relaxed and with the full k-points, this state lies 1.8 meV per Ni below parallel spins."]}}